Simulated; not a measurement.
{"formula": "Sc5PtCu4", "space_group": "P4/mmm", "property": "orbital make-up of the electronic states", "method": {"name": "r²SCAN, with Löwdin's projections of the states", "program": "our DFT code", "known_error": "In our tests on 61 crystals, our DFT code and VASP agreed within 0.05 eV on a centre and 1 point on a share nine times in ten, but another choice of orbitals often changes a share by 10 to 60% of itself, and typically moves a centre by 0.1 eV, or by 0.3 for an early metal's d and 0.7 for a metal's p."}, "notes": ["Our DFT code projects the states on free atoms' orbitals, made orthogonal by Löwdin's method, and our own script averages over energy, so counts and shares are approximate.", "A shell's centre is the mean energy of the middle 80% of its filled states, over all its element's atoms, and its marks are the means around their 10% and 90% points. Its count includes its share of the bonds, so a formally empty shell has one too.", "Energies are from the Fermi level, and states are counted down to −12 eV, or −17 for Sc 3d. A shell may have gaps between its marks, so its centre is a mean and needn't be a level. Weight in a distant band can pull a mark far out, and the centre too.", "Densities of states are of both spins, and are converged to about 5%, except beside narrow peaks and in dips. Those at the Fermi level are averaged over about 0.1 eV, so beside a steep edge they take in its tail.", "The rest of the states lies in shells that aren't named, such as most elements' outer s, or in no orbital, as between the atoms. Most metals' empty p shells aren't projected on, so their neighbours' counts and shares take in part of that weight.", "The d shell of Sc is wide enough to take in part of the neighbours' states, so its weight in the filled states and at the Fermi level can be too high.", "These states are calculated without spin–orbit coupling, which would split Pt 5d."], "values": {"filled_shells": {"Sc 3d": {"electrons_per_atom": 1.9, "centre_eV": -2.09, "lower_mark_eV": -4.4, "upper_mark_eV": -0.3}, "Pt 5d": {"electrons_per_atom": 9.0, "centre_eV": -3.85, "lower_mark_eV": -4.9, "upper_mark_eV": -2.4}, "Cu 3d": {"electrons_per_atom": 9.7, "centre_eV": -3.34, "lower_mark_eV": -3.9, "upper_mark_eV": -2.8}}, "states_at_the_fermi_level_per_eV_per_atom": 0.6, "mean_states_per_eV_per_atom_in_ranges_from_the_fermi_level": {"−1.5 to 0 eV": 0.56, "−0.3 to 0 eV": 0.66, "0 to 0.3 eV": 0.62, "0 to 1.5 eV": 0.88}, "shares_at_the_fermi_level_percent": {"Sc 3d": 59, "Cu 3d": 7, "Pt 5d": 3, "the rest": 31}, "states_at_the_fermi_level_per_eV_per_atom_of_its_element": {"Sc 3d": 0.71, "Pt 5d": 0.18, "Cu 3d": 0.1}}, "structure": {"cell": {"a": 3.25, "c": 16.201}, "sites": [["Sc", "1a", 0, 0, 0], ["Sc", "2g", 0, 0, 0.1994], ["Sc", "2g", 0, 0, 0.3986], ["Pt", "1d", 0.5, 0.5, 0.5], ["Cu", "2h", 0.5, 0.5, 0.0983], ["Cu", "2h", 0.5, 0.5, 0.2992]], "relaxed_in": "r²SCAN", "starting_structure": "a calculated one from the Alexandria database"}, "ground_state": {"method": "r²SCAN", "program": "our DFT code", "energy_above_hull_meV_per_atom": 20, "magnetic_order": "none"}, "notes_on_the_results": {"notes": ["Within 1.5 eV of the Fermi level the density of states, per eV and atom and averaged over about 0.1 eV, is highest (1.55) at +0.65 eV. It stays above half of that from +0.38 to +0.83 eV. Within 1.5 eV of the Fermi level it is lowest (0.26) at the lower end of that range."]}, "run_times": {"this_property": ["Our DFT code, r²SCAN single point with density of states (10 atoms, 363 k-points, 1,600-point k-mesh for the density of states): 20 s on 16 vCPUs (AMD EPYC)."]}}